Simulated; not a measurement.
{"material": "amorphous Ga₀.₅Si₀.₅O₁.₀₇N₀.₄₆ on monolayer MoS₂", "family": "amorphous insulators on monolayer channels", "design": {"channel": "MoS2", "host": "Si", "guest": "Ga", "share": 0.5, "nitrogen": 0.3}, "what": "one periodic stack of amorphous Ga₀.₅Si₀.₅O₁.₀₇N₀.₄₆ and monolayer MoS₂, with two interfaces", "formula": "Ga27Mo12H8N25O61S24Si27", "method": "A stack is periodic, with one perfect trigonal prismatic sheet of 12 formula units between the two faces of a film of the insulator. The film was melted and quenched alone by the learned potential PET-MAD, with every mass set to 25 u, and four hydrogens on each face, which extra anions balance (two H₂O in an oxide). Restraints kept it within 21 Å, the anions apart, and each hydrogen on an anion near its face. That potential, with D3's dispersion, laid the sheet on the film and set the stack's height. Then r²SCAN+rVV10 relaxed its atoms for up to about eight steps at Γ, and r²SCAN at one other k-point lined up the sheet and the film's middle by the potentials at their atoms. The insulator's edges are medians over 6 cells of the glass alone, which PET-MAD quenched and r²SCAN relaxed. They are from PBE0 with 1/ε∞ of exact exchange, in one snapshot of PET-MAD's zero-point and 300 K vibrations. The sheet is cut from the 2H crystal, as r²SCAN+rVV10 relaxes that. Its edges are the free sheet's in HSE06, each moved as spin–orbit coupling moves r²SCAN's. The code is our DFT code, but for the crystal, the spin–orbit shifts and the glass's ε∞, which are VASP's.", "check_against_measurements": {"summary": "This method failed its check, against 20 barriers for holes by photoemission on MoS₂ and WS₂ of one or more layers. A change of insulator was 1.31 eV off (root mean square), where 0.5 was allowed and predicting no change gives 1.28. The values were 1.0 eV off, and the worst, one each of TiO₂ and ZnO, 2.5 eV. Three changes of channel on silica were 0.95 eV off, against 0.57. Six conduction edges by internal photoemission were from 0.4 eV too low to 1.4 eV too high. These figures are from before hydrogen was tethered to the anions in the melt. The channel's gap, which the barrier for electrons subtracts, is unchecked, as are the density, the permittivity and the bonds.", "properties": {}}, "caveats": ["The barriers rest on the dipoles of the film's faces, which the potential and the assumed amount of hydrogen set, and the standard errors leave that out. The potential feels no long-range field, and nothing keeps a film unpolarised. So a stack's barriers are for the film's middle, between faces whose own can differ by 2 eV. An insulator that is grown on a sheet may meet it quite differently, and its screening of the sheet's gap isn't included.", "A stack has a gap if r²SCAN gives it over 0.3 eV at its one k-point. The others are averaged in, and the mean is unsound if they are the majority.", "By our own rule, a cell is partly crystallised if its cations' strongest Bragg peak is over half a perfect crystal's. Glassy ones have 0.15 to 0.4 of it, and some lie between.", "The hybrid's gaps of these glasses can miss those of real films by about 2 eV either way. Silica's is 9.9 eV against a measured 8.9 (Afanas'ev and Stesmans, 2000).", "The quick quench leaves defects in some films, such as molecules of water, or silicon with under four anions."], "against_photoemission": "This very pair wasn't compared. In the check's SiO₂ on monolayer MoS₂, the insulator's conduction edge over the channel's valence edge is 1.41 eV above one group's measured value. In the check's SiO₂ on multilayer MoS₂, the insulator's conduction edge over the channel's valence edge is 0.97 eV above one group's measured value. Nitrogen moves the valence edge, and this design may miss by another amount.", "this_stack": {"electron_barrier_ev": 0.82, "hole_barrier_ev": 2.389, "r2scan_gap_at_one_k_point_ev": 0.665}, "mean_of_all_stacks": {"electron_barrier_ev": 1.53, "hole_barrier_ev": 1.676, "percent_with_a_gap": 81.25}, "partly_crystallised": false, "strongest_bragg_peak_of_the_cations": 0.166, "closest_pair_across_without_hydrogen": {"atoms": "S–O", "angstrom": 3.08}, "hydrogens_on_no_anion": 0, "oxygens_with_two_or_more_hydrogens": 0, "silicons_with_under_four_anions": 1, "quench_ps": 15.0, "structure_from_learned_potential": {"lattice_angstrom": [[11.0, 0.0, 0.0], [-5.5, 9.526, 0.0], [0.0, 0.0, 26.578]], "sites_fractional": [["Mo", 0.1716, 0.6486, 0.0532], ["S", 0.8385, 0.3154, 0.9943], ["S", 0.837, 0.3139, 0.1111], ["Mo", 0.3377, 0.9814, 0.0522], ["S", 0.0046, 0.6486, 0.9946], ["S", 0.0044, 0.6482, 0.1114], ["Mo", 0.1706, 0.1483, 0.0528], ["S", 0.8348, 0.8147, 0.9958], ["S", 0.8376, 0.816, 0.1125], ["Mo", 0.3366, 0.482, 0.0538], ["S", 0.002, 0.147, 0.995], ["S", 0.0046, 0.1493, 0.1118], ["Mo", 0.504, 0.8151, 0.0538], ["S", 0.1716, 0.4827, 0.995], ["S", 0.1703, 0.4823, 0.1121], ["Mo", 0.5042, 0.3151, 0.0526], ["S", 0.1692, 0.9809, 0.9942], ["S", 0.1727, 0.9821, 0.1104], ["Mo", 0.6697, 0.6486, 0.054], ["S", 0.3369, 0.3162, 0.9943], ["S", 0.3382, 0.3146, 0.1112], ["Mo", 0.8361, 0.9813, 0.0541], ["S", 0.5029, 0.648, 0.9958], ["S", 0.5029, 0.6484, 0.1127], ["Mo", 0.671, 0.1473, 0.0525], ["S", 0.3383, 0.8143, 0.9944], ["S", 0.3369, 0.8165, 0.1116], ["Mo", 0.8371, 0.481, 0.053], ["S", 0.5041, 0.1489, 0.9941], ["S", 0.5044, 0.1481, 0.1106], ["Mo", 0.0034, 0.815, 0.0531], ["S", 0.6711, 0.4837, 0.9947], ["S", 0.6701, 0.4806, 0.1118], ["Mo", 0.0045, 0.3156, 0.0531], ["S", 0.6708, 0.979, 0.9953], ["S", 0.6702, 0.9828, 0.1123], ["O", 0.997, 0.0148, 0.6449], ["Si", 0.8401, 0.2603, 0.4633], ["O", 0.73, 0.4766, 0.5564], ["N", 0.6, 0.2151, 0.3205], ["Si", 0.2667, 0.1586, 0.2377], ["O", 0.2793, 0.1178, 0.2988], ["O", 0.4251, 0.2044, 0.2215], ["O", 0.0053, 0.6027, 0.5282], ["Ga", 0.2799, 0.8061, 0.611], ["N", 0.6363, 0.7089, 0.8886], ["O", 0.0919, 0.4211, 0.3719], ["O", 0.0899, 0.8077, 0.8204], ["O", 0.9473, 0.548, 0.3052], ["Si", 0.1464, 0.5955, 0.5175], ["O", 0.7678, 0.5843, 0.8448], ["O", 0.7252, 0.1179, 0.4277], ["Si", 0.6551, 0.5197, 0.5107], ["Ga", 0.131, 0.2771, 0.403], ["N", 0.0673, 0.0533, 0.8176], ["Si", 0.9018, 0.0052, 0.7958], ["O", 0.6297, 0.3738, 0.7829], ["Si", 0.1518, 0.0172, 0.4506], ["O", 0.2279, 0.7457, 0.349], ["Si", 0.1608, 0.0476, 0.3426], ["Si", 0.5195, 0.2061, 0.7714], ["Ga", 0.3869, 0.8134, 0.303], ["N", 0.3398, 0.573, 0.3406], ["N", 0.079, 0.3549, 0.8786], ["O", 0.6544, 0.662, 0.5338], ["O", 0.2773, 0.7351, 0.5476], ["O", 0.8105, 0.9424, 0.3592], ["O", 0.6143, 0.8255, 0.4263], ["Si", 0.6496, 0.041, 0.8304], ["N", 0.6462, 0.0859, 0.8919], ["N", 0.1088, 0.7974, 0.6106], ["Ga", 0.4676, 0.1143, 0.2708], ["O", 0.581, 0.1107, 0.794], ["O", 0.0515, 0.8842, 0.3201], ["Ga", 0.457, 0.5054, 0.3697], ["Si", 0.8389, 0.5453, 0.2595], ["Si", 0.9165, 0.0711, 0.3231], ["O", 0.9939, 0.2667, 0.4551], ["N", 0.5248, 0.3894, 0.4813], ["Si", 0.0732, 0.9231, 0.8535], ["Ga", 0.0162, 0.8493, 0.6599], ["O", 0.6813, 0.0098, 0.6831], ["Ga", 0.8822, 0.0792, 0.6826], ["O", 0.8978, 0.9902, 0.7348], ["Ga", 0.0525, 0.7228, 0.3425], ["O", 0.2024, 0.0794, 0.5809], ["Ga", 0.3121, 0.844, 0.4811], ["N", 0.3076, 0.3321, 0.843], ["Ga", 0.7256, 0.6911, 0.7345], ["Si", 0.2188, 0.4255, 0.8391], ["N", 0.2213, 0.6516, 0.4594], ["O", 0.1992, 0.2919, 0.6258], ["O", 0.9356, 0.8325, 0.8891], ["O", 0.9171, 0.8398, 0.5492], ["O", 0.5033, 0.9473, 0.4828], ["O", 0.8415, 0.6958, 0.6345], ["Si", 0.3617, 0.3483, 0.4742], ["N", 0.7949, 0.2257, 0.5242], ["O", 0.0527, 0.8238, 0.723], ["O", 0.7993, 0.3062, 0.706], ["Ga", 0.6343, 0.1674, 0.6781], ["O", 0.3045, 0.3854, 0.5267], ["Ga", 0.989, 0.3929, 0.3129], ["N", 0.2273, 0.2873, 0.2279], ["O", 0.8599, 0.1896, 0.3248], ["Si", 0.1748, 0.5256, 0.7392], ["O", 0.2268, 0.0412, 0.8763], ["N", 0.1984, 0.1943, 0.4614], ["O", 0.89, 0.4391, 0.6175], ["N", 0.3469, 0.6028, 0.8448], ["O", 0.7606, 0.9576, 0.4972], ["Si", 0.6007, 0.8829, 0.6424], ["N", 0.9027, 0.7068, 0.2336], ["O", 0.9325, 0.2321, 0.6446], ["Ga", 0.8359, 0.8253, 0.4871], ["N", 0.5595, 0.9072, 0.3385], ["O", 0.9132, 0.0102, 0.2678], ["O", 0.902, 0.583, 0.7662], ["Si", 0.515, 0.7199, 0.8587], ["O", 0.496, 0.1693, 0.7123], ["Ga", 0.947, 0.2987, 0.826], ["Ga", 0.9809, 0.8929, 0.2518], ["O", 0.0788, 0.424, 0.2549], ["O", 0.6874, 0.4838, 0.286], ["Si", 0.644, 0.8295, 0.3654], ["N", 0.3482, 0.6166, 0.2954], ["O", 0.2207, 0.0228, 0.3944], ["O", 0.6109, 0.6726, 0.3542], ["O", 0.6229, 0.1667, 0.6106], ["Ga", 0.3437, 0.7458, 0.8031], ["N", 0.0802, 0.1459, 0.3499], ["Si", 0.7858, 0.4747, 0.808], ["O", 0.8489, 0.4041, 0.4462], ["Ga", 0.9298, 0.6145, 0.5893], ["Si", 0.6158, 0.375, 0.3333], ["N", 0.5293, 0.8613, 0.8261], ["Ga", 0.6633, 0.102, 0.3464], ["N", 0.1192, 0.4012, 0.7842], ["O", 0.9806, 0.9319, 0.4458], ["N", 0.2129, 0.9393, 0.4902], ["O", 0.8094, 0.831, 0.8085], ["O", 0.1273, 0.4498, 0.5434], ["N", 0.3953, 0.9305, 0.2531], ["O", 0.8386, 0.3811, 0.8347], ["N", 0.1906, 0.6841, 0.7615], ["Ga", 0.2231, 0.607, 0.3935], ["N", 0.8232, 0.0972, 0.8152], ["Ga", 0.2794, 0.456, 0.5893], ["Ga", 0.1084, 0.2769, 0.5096], ["O", 0.139, 0.0126, 0.2165], ["O", 0.7824, 0.6122, 0.467], ["Si", 0.9254, 0.3683, 0.6662], ["O", 0.9746, 0.6592, 0.4028], ["N", 0.4281, 0.8189, 0.643], ["O", 0.3319, 0.4322, 0.4246], ["O", 0.8318, 0.4321, 0.2183], ["O", 0.0742, 0.4867, 0.6888], ["Si", 0.6412, 0.9595, 0.4595], ["O", 0.6064, 0.7338, 0.6509], ["Ga", 0.7449, 0.7574, 0.5935], ["Si", 0.109, 0.1371, 0.6045], ["O", 0.3343, 0.5738, 0.7194], ["O", 0.4644, 0.3606, 0.3432], ["Si", 0.8317, 0.5334, 0.4236], ["Ga", 0.8122, 0.0827, 0.5531], ["Si", 0.7814, 0.7335, 0.861], ["O", 0.005, 0.1406, 0.5578], ["Si", 0.0594, 0.725, 0.7668], ["Ga", 0.1171, 0.9064, 0.5507], ["O", 0.7131, 0.4544, 0.3817], ["Ga", 0.7371, 0.3126, 0.5713], ["Ga", 0.2529, 0.4523, 0.2523], ["O", 0.7219, 0.931, 0.5962], ["Si", 0.2469, 0.1599, 0.8312], ["O", 0.3655, 0.1605, 0.7942], ["Ga", 0.3938, 0.6257, 0.6548], ["H", 0.3131, 0.9006, 0.2293], ["H", 0.9275, 0.7027, 0.1971], ["H", 0.7417, 0.3772, 0.2024], ["H", 0.1231, 0.2415, 0.2195], ["H", 0.5516, 0.0635, 0.9059], ["H", 0.718, 0.1849, 0.9022], ["H", 0.0715, 0.2998, 0.9099], ["H", 0.4127, 0.3893, 0.8374]]}, "structure_after_r2scan": {"lattice_angstrom": [[11.0, 0.0, 0.0], [-5.5, 9.526, 0.0], [0.0, 0.0, 26.578]], "sites_fractional": [["Mo", 0.1501, 0.5676, 0.0544], ["S", 0.8172, 0.2341, 0.9962], ["S", 0.8164, 0.2337, 0.1136], ["Mo", 0.3161, 0.8999, 0.0544], ["S", 0.983, 0.5663, 0.9952], ["S", 0.984, 0.5686, 0.1129], ["Mo", 0.1494, 0.0663, 0.0543], ["S", 0.8139, 0.732, 0.9958], ["S", 0.8165, 0.7348, 0.1128], ["Mo", 0.3166, 0.4, 0.0555], ["S", 0.9833, 0.0679, 0.9956], ["S", 0.983, 0.0664, 0.1133], ["Mo", 0.4835, 0.7336, 0.0547], ["S", 0.1513, 0.4006, 0.9967], ["S", 0.1499, 0.4018, 0.1137], ["Mo", 0.4826, 0.2331, 0.0549], ["S", 0.1497, 0.9, 0.9952], ["S", 0.149, 0.8988, 0.1126], ["Mo", 0.649, 0.5667, 0.055], ["S", 0.3166, 0.2342, 0.9959], ["S", 0.3155, 0.2316, 0.1132], ["Mo", 0.8159, 0.9006, 0.0542], ["S", 0.4822, 0.5657, 0.9962], ["S", 0.4831, 0.5675, 0.1141], ["Mo", 0.6497, 0.0669, 0.0548], ["S", 0.3172, 0.7336, 0.9955], ["S", 0.3166, 0.7339, 0.1133], ["Mo", 0.8169, 0.4007, 0.0547], ["S", 0.4827, 0.0672, 0.9963], ["S", 0.4825, 0.0662, 0.1136], ["Mo", 0.9825, 0.7333, 0.0538], ["S", 0.6494, 0.4002, 0.9961], ["S", 0.6496, 0.3999, 0.1136], ["Mo", 0.9834, 0.2339, 0.0551], ["S", 0.6492, 0.9007, 0.9956], ["S", 0.65, 0.9005, 0.1134], ["O", 0.0033, 0.0384, 0.6454], ["Si", 0.8515, 0.2867, 0.4648], ["O", 0.7319, 0.5036, 0.5555], ["N", 0.6163, 0.2406, 0.3221], ["Si", 0.2824, 0.1768, 0.2378], ["O", 0.2906, 0.1363, 0.2994], ["O", 0.4425, 0.2262, 0.2229], ["O", 0.0101, 0.6238, 0.529], ["Ga", 0.2819, 0.8301, 0.6124], ["N", 0.6287, 0.7246, 0.8866], ["O", 0.1045, 0.4438, 0.371], ["O", 0.0832, 0.8181, 0.8204], ["O", 0.9555, 0.5629, 0.3052], ["Si", 0.1526, 0.6195, 0.5191], ["O", 0.7638, 0.5977, 0.846], ["O", 0.7369, 0.1444, 0.4289], ["Si", 0.667, 0.551, 0.5077], ["Ga", 0.1382, 0.2963, 0.4033], ["N", 0.0624, 0.0635, 0.815], ["Si", 0.8971, 0.0162, 0.7935], ["O", 0.6227, 0.3869, 0.7838], ["Si", 0.1562, 0.039, 0.4514], ["O", 0.2349, 0.7629, 0.3487], ["Si", 0.1706, 0.0679, 0.3426], ["Si", 0.515, 0.2201, 0.7706], ["Ga", 0.4001, 0.8402, 0.307], ["N", 0.3572, 0.5987, 0.3413], ["N", 0.0733, 0.3658, 0.8754], ["O", 0.6701, 0.6982, 0.5294], ["O", 0.282, 0.7612, 0.5485], ["O", 0.8201, 0.9618, 0.3573], ["O", 0.6474, 0.8584, 0.4317], ["Si", 0.644, 0.0507, 0.8266], ["N", 0.6379, 0.0903, 0.8886], ["N", 0.1105, 0.8199, 0.6111], ["Ga", 0.4887, 0.1391, 0.2711], ["O", 0.58, 0.125, 0.7902], ["O", 0.0615, 0.9047, 0.3198], ["Ga", 0.4676, 0.5236, 0.3729], ["Si", 0.8487, 0.5616, 0.2587], ["Si", 0.9278, 0.0908, 0.3218], ["O", 0.0043, 0.2925, 0.4558], ["N", 0.5345, 0.423, 0.4779], ["Si", 0.0664, 0.9349, 0.8528], ["Ga", 0.0159, 0.8701, 0.6602], ["O", 0.6787, 0.0292, 0.6837], ["Ga", 0.8778, 0.0936, 0.681], ["O", 0.8877, 0.9974, 0.7322], ["Ga", 0.0596, 0.7414, 0.34], ["O", 0.2118, 0.1047, 0.5823], ["Ga", 0.3184, 0.8688, 0.4827], ["N", 0.3021, 0.3434, 0.8407], ["Ga", 0.7517, 0.7112, 0.7387], ["Si", 0.2131, 0.4361, 0.8361], ["N", 0.2298, 0.6755, 0.4612], ["O", 0.2016, 0.3162, 0.6272], ["O", 0.929, 0.8484, 0.8888], ["O", 0.9245, 0.872, 0.5503], ["O", 0.5099, 0.9696, 0.4813], ["O", 0.8436, 0.7176, 0.6328], ["Si", 0.3685, 0.3736, 0.4745], ["N", 0.8063, 0.2587, 0.5256], ["O", 0.0428, 0.8402, 0.724], ["O", 0.8042, 0.3205, 0.7044], ["Ga", 0.6334, 0.1868, 0.678], ["O", 0.3123, 0.4074, 0.5278], ["Ga", 0.9996, 0.4114, 0.3118], ["N", 0.2416, 0.3046, 0.2287], ["O", 0.8712, 0.2093, 0.3243], ["Si", 0.1683, 0.5366, 0.7364], ["O", 0.2181, 0.054, 0.8761], ["N", 0.2058, 0.2176, 0.4616], ["O", 0.8881, 0.46, 0.6167], ["N", 0.3419, 0.6132, 0.8395], ["O", 0.7732, 0.9984, 0.5031], ["Si", 0.6009, 0.9029, 0.6426], ["N", 0.9218, 0.7254, 0.2333], ["O", 0.9177, 0.2391, 0.6371], ["Ga", 0.8387, 0.8648, 0.4897], ["N", 0.5671, 0.9294, 0.3456], ["O", 0.9269, 0.0297, 0.2668], ["O", 0.8895, 0.6007, 0.765], ["Si", 0.5082, 0.7316, 0.8544], ["O", 0.4946, 0.1914, 0.7106], ["Ga", 0.9414, 0.3102, 0.8229], ["Ga", 0.9964, 0.9137, 0.2501], ["O", 0.0987, 0.4498, 0.2558], ["O", 0.6989, 0.5089, 0.2857], ["Si", 0.6566, 0.8535, 0.3697], ["N", 0.358, 0.6368, 0.2974], ["O", 0.2261, 0.0427, 0.3954], ["O", 0.6163, 0.6941, 0.359], ["O", 0.625, 0.1882, 0.6098], ["Ga", 0.34, 0.754, 0.7958], ["N", 0.0902, 0.1668, 0.3495], ["Si", 0.7789, 0.4884, 0.8082], ["O", 0.8604, 0.4273, 0.4442], ["Ga", 0.9323, 0.6375, 0.5893], ["Si", 0.6285, 0.4, 0.3333], ["N", 0.5237, 0.8715, 0.8201], ["Ga", 0.6763, 0.1259, 0.3497], ["N", 0.1134, 0.4113, 0.7807], ["O", 0.9848, 0.9581, 0.447], ["N", 0.2158, 0.9606, 0.4914], ["O", 0.8079, 0.8408, 0.8066], ["O", 0.1359, 0.4744, 0.5446], ["N", 0.4181, 0.9542, 0.2549], ["O", 0.8372, 0.3966, 0.8323], ["N", 0.1786, 0.6937, 0.7578], ["Ga", 0.2189, 0.6269, 0.3958], ["N", 0.8182, 0.1076, 0.8124], ["Ga", 0.2844, 0.4793, 0.5901], ["Ga", 0.1167, 0.2992, 0.5104], ["O", 0.157, 0.0305, 0.2159], ["O", 0.7972, 0.6352, 0.4658], ["Si", 0.9242, 0.3817, 0.6623], ["O", 0.991, 0.6792, 0.4017], ["N", 0.4282, 0.8384, 0.6441], ["O", 0.3356, 0.4546, 0.4247], ["O", 0.8397, 0.4415, 0.2211], ["O", 0.0772, 0.4936, 0.6833], ["Si", 0.6552, 0.9898, 0.4629], ["O", 0.6055, 0.7531, 0.6477], ["Ga", 0.7495, 0.7839, 0.5931], ["Si", 0.117, 0.1611, 0.6057], ["O", 0.334, 0.5964, 0.72], ["O", 0.4757, 0.3833, 0.3431], ["Si", 0.8447, 0.5582, 0.4231], ["Ga", 0.8263, 0.1249, 0.5614], ["Si", 0.7753, 0.7469, 0.8611], ["O", 0.0151, 0.1647, 0.5582], ["Si", 0.0518, 0.7381, 0.7663], ["Ga", 0.1209, 0.9315, 0.552], ["O", 0.7258, 0.4838, 0.381], ["Ga", 0.7342, 0.3374, 0.5705], ["Ga", 0.2688, 0.4695, 0.2525], ["O", 0.7288, 0.9587, 0.5983], ["Si", 0.2415, 0.171, 0.83], ["O", 0.3606, 0.1684, 0.7941], ["Ga", 0.3969, 0.6463, 0.6556], ["H", 0.3414, 0.924, 0.2286], ["H", 0.964, 0.7244, 0.1993], ["H", 0.7717, 0.4095, 0.1942], ["H", 0.1403, 0.261, 0.2166], ["H", 0.5442, 0.0744, 0.9011], ["H", 0.7134, 0.1859, 0.9005], ["H", 0.0661, 0.3097, 0.9063], ["H", 0.4067, 0.4008, 0.8335]]}, "definitions": "The barrier for holes is the channel's valence edge less the insulator's, and that for electrons is the insulator's conduction edge less the channel's. By our own rule, the glass's valence edge passes over one filled level for every 20 anions, which in oxides usually puts it 0.2 to 0.7 eV under the highest, and with nitrogen can put it further. Its conduction edge passes over up to as many empty levels that are spread over fewer than ten atoms.", "run_times": ["r²SCAN and HSE06 on the channel in our DFT code, 2 runs (3 to 12 atoms): 8 to 30 s each on 16 vCPUs (AMD EPYC, Intel Xeon).", "melt, quench and vibrations of the glass with PET-MAD, 6 runs (126 atoms): 2,041 to 3,072 s each on 4 vCPUs (AMD EPYC).", "r²SCAN relaxation of the glass in our DFT code, 6 runs (126 atoms): 145 to 223 s each on 16 vCPUs (AMD EPYC).", "levels of the glass in our DFT code, once with HSE06 and twice with dielectric-dependent PBE0, 6 runs (126 atoms): 369 to 1,123 s each on 16 vCPUs (AMD EPYC, Intel Xeon).", "melt and quench of the film with PET-MAD, 16 runs (148 atoms): 1,185 to 3,159 s each on 4 vCPUs (AMD EPYC, Intel Xeon).", "relaxation of the sheet on the film with PET-MAD and D3, 16 runs (184 atoms): 229 to 668 s each on 4 vCPUs (AMD EPYC, Intel Xeon).", "r²SCAN+rVV10 relaxation of the stack in our DFT code, 16 runs (184 atoms): 61 to 153 s each on 16 vCPUs (AMD EPYC)."]}